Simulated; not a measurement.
{"step": "AlI3* + NiCl2* → AlClI3* + NiCl*", "face": "NiAl(110)", "about": "Part of a network of reactions for the thermal atomic layer deposition of NiAl on itself. The slab was cut from the crystal at rev-vdW-DF2's lattice (a = 2.881 Å), and is 6.2 Å thick, with its lowest 50% of atoms held and Al and Ni outermost. In rev-vdW-DF2 it had the lowest surface energy of 8 endings of 5 low-index faces that aren't polar, each in its smallest cell, at chemical potentials midway between those of the film's equilibria with its two neighbouring solids. In rev-vdW-DF2's tests of this slab with Cl, CO and an adatom, a finer k-mesh than the energies' moved an energy of adsorption by up to 0.02 eV (1.2%), a wider cell (where the site was the same) by 0.01 eV (1.1%), and more held layers by 0.04 eV (2.9%), where the percentages are of those energies' mean size.", "method": "Plane-wave PAW DFT in our DFT code. rev-vdW-DF2 made the structures and vibrations, from starts that learned potentials proposed, and r²SCAN+rVV10, optB88-vdW and RPBE are single points on those structures. optB88-vdW is close kin to rev-vdW-DF2, so their agreement shows little, and RPBE has no dispersion, so it binds large fragments too weakly. A star marks what is adsorbed. Each fragment is alone in its cell on a clean face, where a film that grows is crowded and rough. Energies are electronic, with no zero-point energy unless they say so. The slab is Al32Ni32, with its lowest 32 atoms held, in a cell of 0.94 nm² by 22.5 Å, with a dipole correction. Its k-mesh is 2×2 shifted for structures and 3×3 for energies, which are extrapolated from a Gaussian smearing of 0.2 eV. Each energy had a search for lower electronic states. rev-vdW-DF2's also tested for a magnet, and the other methods have spin only where it found one. Wavenumbers are with the slab held still, so by the reduced mass the stretch of a bond to one of its atoms is too low, by up to about half where that atom is much the lighter. Reactants and products are each at their lowest found, and apart, from runs that aren't among those timed here. For a metal complex that any cycle doses, a whole silane, H2, O2, O3 and N2O, that is only among the forms in which it lands from the gas. Atoms count as bonded within 1.22 times the sum of their covalent radii plus 0.1 Å, and hollows of different stacking aren't told apart.", "search": "The learned potential PET-MAD began 36 scans and 80 guesses with the bonds half made, and refined the lowest. Another learned potential climbed from 32 copies of the lowest tops. DFT tried 1 of the lowest paths, and a lower one may exist. Moves between sites and conformers are taken to be faster than the step. One calculator jumped between all these structures, which is the likely cause of any warning on its trajectory's energy.", "known_errors": ["Against 15 barriers of small molecules on Ru, Rh, Ir and NiAl, derived from measurements (three are those of functionals that match molecular beams, one of them RPBE), the mean absolute error was 0.41 eV (46% of the mean size) in rev-vdW-DF2, 0.50 (55%) in r²SCAN+rVV10, 0.35 (39%) in optB88-vdW and 0.16 (18%) in RPBE. On average rev-vdW-DF2 put the 7 from the gas 0.56 eV (77%) too low, the 5 splittings on the surface 0.29 eV (31%) too low and the 3 recombinations 0.28 eV (22%) too high. In rev-vdW-DF2, 29 differences between them of over 0.2 eV (0.87 on average) were 58% off, and 86% had the right sign. So rev-vdW-DF2 missed our pass mark (0.2 eV and 25%, with differences under 50% off and 85% right in sign). RPBE met it. Trends between faces are barely tested. No measured case had a halogen, a precursor or a large ligand, or was on Mo or a silicide.", "In all 26 whole reactions that were checked against tabulated enthalpies (of metal halides, carbonyls and RuO₄), all four methods put the way from the gaseous precursor to the film too far uphill, by a mean 1.6 to 1.9 eV a molecule (47% to 57% of the mean size). Their spread doesn't show this error, and how it's shared among the steps is unknown.", "A random 162 steps were searched again on PET-MAD alone, about three times as hard and from another seed. In rev-vdW-DF2 its top was over 0.1 eV lower (about 14% of a typical barrier) in 24, and that much higher in 11. Only 10 of the lower ones were converged saddles that lead to the products, and those were at most 0.5 eV lower.", "As a test of the program alone, VASP made r²SCAN+rVV10 single points on the same structures for 1099 steps of smaller fragments without spin. Its barriers differed from our DFT code's by a mean 0.004 eV (0.6% of their mean size), and by at most 0.03."], "outcome": "On the lowest proposed path DFT couldn't converge this step's saddle, so the barrier is only an estimate, which may be too high or too low. The top is no stationary point: DFT relaxed it with its reacting coordinates held where PET-MAD's path was highest, and with springs on any other bond within the adsorbate that was about to part. ", "reaction_energy_eV": {"rev-vdW-DF2": -0.33, "r²SCAN+rVV10": -0.49, "optB88-vdW": -0.22, "RPBE": -0.07, "range": "0.42 eV, 151% of their mean size (0.27 eV without RPBE)", "signs": "agree"}, "in_rev-vdW-DF2": {"apart": {"AlI3*": "Al to 2 Al and 1 Ni; I to 1 Al (×2); I to 1 Ni", "NiCl2*": "Ni to 2 Al and 2 Ni; Cl to 1 Al (×2)", "AlClI3*": "Al to 2 Al and 2 Ni; I to 2 Al and 2 Ni (×2); I to 1 Al", "NiCl*": "Ni to 2 Al and 2 Ni; Cl to 1 Al"}, "at_the_top": {"bonds_to_the_slab_Å": {"Al1–Ni(s)": [2.31], "Al1–Al(s)": [2.9], "I2–Ni(s)": [2.79], "I2–Al(s)": [3.06], "I3–Ni(s)": [2.73], "Ni5–Al(s)": [2.29, 2.39], "Ni5–Ni(s)": [2.49, 2.76], "Cl6–Ni(s)": [2.34], "Cl7–Al(s)": [2.31], "Cl7–Ni(s)": [2.42]}, "own_bonds_Å": {"Al1–I2": 2.81, "Al1–I3": 2.84, "Al1–I4": 2.59, "I4–Ni5": 2.63, "Ni5–Cl6": 2.23}, "bader_charge_e": -1.53, "bader_charges_e": {"Al1": 1.72, "I2": -0.49, "I3": -0.47, "I4": -0.55, "Ni5": -0.45, "Cl6": -0.54, "Cl7": -0.75}, "work_function_eV": {"clean": 4.89, "with_it": 4.79}, "d_band_centre_of_the_bonded_atoms_when_clean_eV": -1.53, "largest_move_of_a_slab_atom_Å": 0.26, "wavenumbers_cm-1": "11i 19 37 43 50 51 64 69 79 91 105 111 129 147 154 163 205 209 233 267 351", "structure_Å": "Al1 0.00 0.00 1.99; I2 -2.25 1.59 2.54; I3 -1.24 -2.48 2.62; I4 1.88 0.01 3.77; Ni5 3.48 0.31 1.70; Cl6 5.19 -1.00 2.29; Cl7 1.08 2.92 1.99; Al(s) -0.80 1.80 -0.15; Ni(s) -0.01 -0.54 -0.26; Ni(s) -3.22 1.82 -0.07; Ni(s) -1.67 -2.89 -0.04; Al(s) 4.23 1.83 0.02; Al(s) 2.44 -0.68 -0.07; Ni(s) 1.75 1.67 0.04; Ni(s) 5.02 -0.62 -0.02; Al(s) 0.84 4.17 0.06"}}, "notes": ["Past the top further bonds part, to give AlCl* + NiI* + Cl* + 2 I*, so the path doesn't end at the equation's products, and any backward rate follows only from detailed balance."], "run_times": ["a search for a fragment's poses with the learned potential PET-MAD (68 atoms): 404 s on 16 vCPUs (AMD EPYC).", "a search for a step's saddles with the learned potential PET-MAD (71 atoms): 3,169 s on 16 vCPUs (AMD EPYC).", "rev-vdW-DF2 search for a saddle and its ends in our DFT code, with the learned potential PET-MAD choosing the steps (71 atoms): 3,795 s on 16 vCPUs (AMD EPYC).", "rev-vdW-DF2 relaxation of a slab in our DFT code (64 atoms): 23 s on 16 vCPUs (AMD EPYC).", "rev-vdW-DF2 single point on a slab in our DFT code, with a search for lower electronic states, 3 runs (64 to 71 atoms): 11 to 231 s each on 16 vCPUs (AMD EPYC).", "r²SCAN+rVV10 single point on a slab in our DFT code, with a search for lower electronic states, 2 runs (64 to 71 atoms): 71 to 97 s each on 16 vCPUs (AMD EPYC).", "optB88-vdW single point on a slab in our DFT code, with a search for lower electronic states, 2 runs (64 to 71 atoms): 18 to 37 s each on 16 vCPUs (AMD EPYC).", "RPBE single point on a slab in our DFT code, with a search for lower electronic states, 2 runs (64 to 71 atoms): 17 to 33 s each on 16 vCPUs (AMD EPYC).", "searches for saddles and their ends with a learned potential, and not DFT (71 atoms): 11 s on one shared H100.", "rev-vdW-DF2 force constants of an adsorbate by finite differences in our DFT code, 2 runs (71 atoms): 200 to 299 s each on 16 vCPUs (AMD EPYC)."]}